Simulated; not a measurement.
{"molecule": "GeMe3Br", "what": "The cross section and rate for the ionisation of bromotrimethylgermane by electrons, with its polarisability, in the gas", "formula": "C3H9BrGe", "ligands": {"Me": "methyl"}, "about": "Each species is calculated as one molecule in vacuum, in its lowest form found. Molecules are chosen to fill series, and some have never been made.", "series": ["The ions of MMe3Br, in the gas", "The ions of GeBrX3, in the gas", "The ions of GeMe3X, in the gas", "The ions of GeMeₙBr, in the gas", "The ions of GeMe₄₋ₙBrₙ, in the gas"], "method": {"structure": "The lowest form found of the neutral, a singlet, from starts that the learned potential OrbMol-v2 proposed. It was relaxed in ωB97X-D3(BJ), in PySCF.", "cross_section": "The binary-encounter-Bethe (BEB) model of Kim and Rudd (Phys. Rev. A 50, 3954), a formula with no fitted constant, on the binding and kinetic energies of Hartree–Fock orbitals from PySCF 2.15.1. Those are in def2-TZVP. The level with the largest share (95%) of the orbital that ωB97X-D3(BJ)'s ion lacks is moved to ωB97M-V's vertical ionisation energy, as is any that lies above that, and the others keep Hartree–Fock's energies, which are often too deep. The rates depend strongly on those levels, so they're rougher than the peak. It's the total over all the ions that a collision gives, but leaves out excitation followed by autoionisation. Orbitals of like energies are listed together. Atoms beyond Ne have that basis uncontracted, and SBKJC core potentials, after Huo and Kim (Chem. Phys. Lett. 319, 576). Ionisation from those cores is left out.", "on_G₀W₀'s_levels": "The same sum, on ωB97X-D3(BJ)'s orbitals in that basis, with their binding energies from PySCF's G₀W₀ (density-fitted, by analytic continuation), and with no level moved. Each estimates a band of the photoelectron spectrum, without spin–orbit coupling, though beyond about 20 eV a real band often breaks up into satellites. Levels that DFT puts deeper than 40 eV only keep DFT's energies, and are marked so. A level's make-up is Löwdin's, in the free atoms' orbitals.", "dipole_and_polarisability": "ωB97M-V without its VV10 term, in PySCF, with all electrons in x2c-TZVPPall and diffuse functions. The polarisability is the electronic part alone, from the dipole in small static fields."}, "checks_against_measurements": ["On 13 measured peak cross sections of main-group molecules (etchants, CO2 and halides of Si, Ga, Ge and Sn), BEB on Hartree–Fock's levels is off by a mean of 1.54 Å² (20.6%), and it misses the limits that were set beforehand (20% in values, 50% in their differences, and 85% of those with the right sign). Its mean signed error is -9.8%, and its largest is 3.71 Å². Its differences between related molecules are 38% off, and 10 of the 11 that are clearly not zero have the right sign. On those 13, BEB on G₀W₀'s levels is off by 22.7%, and misses the limits too. On 7 more (alcohols, oxides of nitrogen and C2H2), which are too few to judge, the two are off by 12.5% and 20.6%, or 16.1% and 19.5% with a rough value for SiMe4.", "The rates, and the cross sections away from the peak, aren't checked.", "On 240 measured photoelectron bands up to 20 eV, of 50 small closed-shell molecules with no metal (matched in order), G₀W₀ is off by a mean of 0.24 eV (1.6%) and at most 1.0 eV, which passes the limit of 3% that was set beforehand. On 58 measured first bands of closed shells, many with heavy atoms, G₀W₀ is off by a mean of 0.15 eV (1.3%) and at most 0.5 eV, which passes the limit of 3% that was set beforehand. Radicals' aren't checked.", "On 16 measured polarisabilities (of hydrides, halides, three metallocenes and OsO4), ωB97M-V is off by a mean of 0.31 Å³ (3.6%), which passes the limit of 6% that was set beforehand, as do its trends. It had no case like this one, so this counts as unchecked."], "vertical_ionisation_energy_eV": {"ωB97M-V": 9.79, "PBE0-D3(BJ)": 9.56, "r²SCAN-D4": 9.43, "B2GP-PLYP-D3(BJ)": 9.8, "CCSD(T)": 9.89}, "Hartree–Fock_orbitals_[binding_eV,kinetic_eV,electrons]": [[10.6, 20.7, 4, "moved to the ionisation energy"], [11.9, 20.4, 2], [12.1, 24.3, 4], [15.1, 26.0, 6], [15.7, 23.9, 6], [17.9, 18.8, 2], [25.4, 33.0, 4], [26.2, 26.2, 2], [27.7, 14.9, 2], [305.4, 435.9, 6]], "BEB_cross_section_Å²": {"10 eV": 0.0723, "12 eV": 0.807, "15 eV": 2.67, "20 eV": 6.59, "30 eV": 11.8, "50 eV": 15.7, "70 eV": 16.3, "100 eV": 15.5, "200 eV": 11.8, "500 eV": 6.72, "1000 eV": 4.02}, "its_peak": {"eV": 67, "Å²": 16.3}, "BEB_rate_coefficient_for_Maxwellian_electrons_m³_per_s": {"kT = 2 eV": {"value": 4.7e-16, "with_the_methods'_highest_and_lowest_ionisation_energies": [4.4e-16, 5.6e-16]}, "kT = 3 eV": {"value": 3.7e-15, "with_the_methods'_highest_and_lowest_ionisation_energies": [3.6e-15, 4.2e-15]}, "kT = 5 eV": {"value": 2.4e-14, "with_the_methods'_highest_and_lowest_ionisation_energies": [2.3e-14, 2.5e-14]}, "kT = 10 eV": {"value": 1.2e-13, "with_the_methods'_highest_and_lowest_ionisation_energies": [1.2e-13, 1.2e-13]}}, "on_G₀W₀'s_levels": {"G₀W₀_levels_[binding_eV,kinetic_eV,electrons,make-up]": [[10.1, 21.3, 4, "79% Br 4p"], [11.3, 21.1, 2, "63% Br 4p"], [11.4, 24.9, 4, "52% C 2p"], [14.3, 26.5, 6, "59% C 2p, 37% H 1s"], [14.8, 24.0, 6, "58% C 2p, 33% H 1s"], [16.5, 19.5, 2, "42% C 2p, 28% Ge 4s"], [22.4, 33.9, 4, "52% C 2s, 37% H 1s"], [22.9, 27.1, 2, "41% C 2s, 27% H 1s"], [23.7, 14.0, 2, "69% Br 4s"], [279.5, 435.5, 6, "99% C 1s", "DFT's"]], "BEB_cross_section_Å²": {"12 eV": 0.843, "15 eV": 2.97, "20 eV": 7.35, "30 eV": 13.1, "50 eV": 17.2, "70 eV": 17.6, "100 eV": 16.7, "200 eV": 12.7, "500 eV": 7.17, "1000 eV": 4.28}, "its_peak": {"eV": 66, "Å²": 17.7}, "BEB_rate_coefficient_for_Maxwellian_electrons_m³_per_s": {"kT = 2 eV": 4.8e-16, "kT = 3 eV": 4e-15, "kT = 5 eV": 2.6e-14, "kT = 10 eV": 1.3e-13}, "agreement": "Its first level, at 10.06 eV, is 1% above ωB97M-V's vertical ionisation energy without its spin–orbit shift. Its peak is 8% above that on Hartree–Fock's levels, and its rate at kT = 3 eV is 8% above theirs."}, "in_ωB97M-V": {"dipole_moment_D": 2.93, "mean_polarisability_Å³": 13.6}, "atoms_in_ωB97X-D3(BJ)_Å": "Ge 0.000 0.000 0.000; C 0.087 0.132 1.934; H -0.530 -0.652 2.395; H 1.125 0.009 2.277; H -0.282 1.115 2.264; C 1.171 1.269 -0.886; H 0.847 2.298 -0.668; H 1.147 1.113 -1.974; H 2.205 1.141 -0.535; C -1.819 0.074 -0.670; H -2.430 -0.708 -0.198; H -2.266 1.056 -0.446; H -1.830 -0.080 -1.759; Br 0.802 -2.117 -0.539", "run_times": ["ωB97X-D3(BJ) relaxations of a neutral species, with its vibrations, and its single points in four functionals and with spin–orbit coupling, and its ions at that structure, its Hartree–Fock orbitals and its dipole in small fields, in PySCF (14 atoms): 438 s on 8 vCPUs (AMD EPYC).", "ωB97X-D3(BJ) single points of a neutral and its cation, with the neutral's Hartree–Fock orbitals and G0W0 levels, in PySCF (14 atoms): 138 s on 4 vCPUs (Intel Xeon)."]}